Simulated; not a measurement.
{"formula": "LaPd6Ge4", "space_group": "P-6m2", "property": "orbital make-up of the electronic states", "method": {"name": "r²SCAN, with Löwdin's projections of the states", "program": "our DFT code", "known_error": "In our tests on 61 crystals, our DFT code and VASP agreed within 0.05 eV on a centre and 1 point on a share nine times in ten, but another choice of orbitals often changes a share by 10 to 60% of itself, and typically moves a centre by 0.1 eV, or by 0.3 for an early metal's d and 0.7 for a metal's p."}, "notes": ["Our DFT code projects the states on free atoms' orbitals, made orthogonal by Löwdin's method, and our own script averages over energy, so counts and shares are approximate.", "A shell's centre is the mean energy of the middle 80% of its filled states, over all its element's atoms, and its marks are the means around their 10% and 90% points. Its count includes its share of the bonds, so a formally empty shell has one too.", "Energies are from the Fermi level, and states are counted down to −12 eV, or −17 for La 5d, Ge 4s and Ge 4p. A shell may have gaps between its marks, so its centre is a mean and needn't be a level. Weight in a distant band can pull a mark far out, and the centre too.", "Densities of states are of both spins, and are converged to about 5%, except beside narrow peaks and in dips. Those at the Fermi level are averaged over about 0.1 eV, so beside a steep edge they take in its tail.", "The rest of the states lies in shells that aren't named, such as most elements' outer s, or in no orbital, as between the atoms. Most metals' empty p shells aren't projected on, so their neighbours' counts and shares take in part of that weight.", "The d shell of La is wide enough to take in part of the neighbours' states, so its weight in the filled states and at the Fermi level can be too high.", "The f shell of La is empty in the free atom, so its count is mixed in from other states, and its weight in the filled states and at the Fermi level depends much on the projection."], "values": {"filled_shells": {"La 5d": {"electrons_per_atom": 2.2, "centre_eV": -2.93, "lower_mark_eV": -7.9, "upper_mark_eV": -0.4}, "La 4f": {"electrons_per_atom": 0.2, "centre_eV": -2.43, "lower_mark_eV": -5.7, "upper_mark_eV": -0.4}, "Pd 4d": {"electrons_per_atom": 9.3, "centre_eV": -3.69, "lower_mark_eV": -5.5, "upper_mark_eV": -2.1}, "Ge 4s": {"electrons_per_atom": 1.4, "centre_eV": -9.26, "lower_mark_eV": -11.1, "upper_mark_eV": -2.9}, "Ge 4p": {"electrons_per_atom": 2.7, "centre_eV": -3.94, "lower_mark_eV": -6.4, "upper_mark_eV": -0.7}}, "states_at_the_fermi_level_per_eV_per_atom": 0.49, "mean_states_per_eV_per_atom_in_ranges_from_the_fermi_level": {"−1.5 to 0 eV": 0.38, "−0.3 to 0 eV": 0.36, "0 to 0.3 eV": 0.57, "0 to 1.5 eV": 0.42}, "shares_at_the_fermi_level_percent": {"Pd 4d": 36, "Ge 4p": 35, "La 5d": 16, "Ge 4s": 4, "La 4f": 1, "the rest": 8}, "states_at_the_fermi_level_per_eV_per_atom_of_its_element": {"La 5d": 0.85, "La 4f": 0.06, "Pd 4d": 0.33, "Ge 4s": 0.055, "Ge 4p": 0.47}}, "structure": {"cell": {"a": 7.271, "c": 4.036}, "sites": [["La", "1a", 0, 0, 0], ["Pd", "3j", 0.5351, 0.4649, 0], ["Pd", "3k", 0.2009, 0.7991, 0.5], ["Ge", "1c", "1/3", "2/3", 0], ["Ge", "3k", 0.8048, 0.1952, 0.5]], "relaxed_in": "r²SCAN", "starting_structure": "a calculated one from the Alexandria database"}, "ground_state": {"method": "r²SCAN", "program": "our DFT code", "energy_above_hull_meV_per_atom": 7, "magnetic_order": "none"}, "notes_on_the_results": {"notes": ["Within 1.5 eV of the Fermi level the density of states, per eV and atom and averaged over about 0.1 eV, is highest (0.62) at +0.10 eV. It stays above half of that from −1.33 to +0.68 eV. Within 1.5 eV of the Fermi level it is lowest (0.26) at +0.85 eV."]}, "run_times": {"this_property": ["Our DFT code, r²SCAN single point with density of states (11 atoms, 324 k-points, 1,936-point k-mesh for the density of states): 41 s on 16 vCPUs (AMD EPYC)."]}}